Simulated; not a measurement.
{"formula": "ZrPd5Ga2", "space_group": "I4/mmm", "property": "Bader charges", "method": {"name": "r²SCAN, with Bader's analysis of the density", "program": "our DFT code", "known_error": "In our tests on over 100 crystals, our DFT code's and VASP's mean charges of an element differed by 0.01 e in the median, and by about 0.3 e at most, in perchlorates, where our DFT code's match a calculation with all the electrons."}, "notes": ["A Bader charge is not an oxidation state: in a salt it's usually smaller, and in an alloy it also counts how the atoms share the space.", "Our own script averages the atoms' charges, and gives any maximum of the density on a bond between two like atoms of a non-metal or metalloid to those atoms.", "Electrons between the atoms, as in an electride, count as an atom's unless the density has a maximum there."], "values": {"mean_charges_e": {"Zr": 1.81, "Pd": -0.58, "Ga": 0.55}, "mean_basin_volumes_Å3": {"Zr": 12.8, "Pd": 17.0, "Ga": 11.8}}, "structure": {"cell": {"a": 4.057, "c": 14.79}, "sites": [["Zr", "2a", 0, 0, 0], ["Pd", "2b", 0, 0, 0.5], ["Pd", "8g", 0, 0.5, 0.1356], ["Ga", "4e", 0, 0, 0.2543]], "relaxed_in": "r²SCAN", "starting_structure": "a calculated one, made by putting other elements into a structure from the Materials Project or the Crystallography Open Database and relaxing it with the learned potential PET-OMat"}, "ground_state": {"method": "r²SCAN", "program": "our DFT code", "energy_above_hull_meV_per_atom": 24, "magnetic_order": "none"}, "run_times": {"this_property": ["Our DFT code, r²SCAN single point with Bader charges (8 atoms, 800 k-points): 19 s on 4 vCPUs (AMD EPYC)."]}}